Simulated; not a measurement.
{"material": "amorphous SnO₂", "defect": "Sn vacancy", "method": "These results are calculated by density functional theory, in the hybrid HSE06 unless a key names another functional. The film is modelled by 6 periodic cells, with no surface, which were chosen from 8 for a low energy and a wide gap. First the learned potential PET-MAD-S 1.6 quenched them from the melt at about 60 K/ps, with springs to keep hot anions from pairing. r²SCAN then aged each by keeping whichever of over 100 local disturbances lowered it, and r²SCAN+rVV10 relaxed it to zero stress. Plain r²SCAN then relaxed its atoms once more. Each site is a random Sn atom of a cell. The film only relaxes about the defect, and isn't melted or annealed with it. The search can move the defect by a bond or more, and to another place at each charge. Our plane-wave PAW DFT code relaxed each charge at fixed volume and spin, first in r²SCAN (500 eV) from distorted starts and from the neighbouring charges' structures, and then in HSE06 (450 eV) from the best of those, at the k-point (¼, ¼, ¼), with Γ too for the band edges. Spin–orbit coupling and zero-point motion are left out. Charged cells have Kumagai and Oba's correction, and vertical levels that of Gake et al., both in our own code, with the film's dielectric constants from perturbation theory in r²SCAN, at Γ in one to three of its cells.", "known_error": "In our tests, mostly on vacancies, H and main-group guests in oxides and nitrides, a site's thermodynamic level in HSE06 moved by 0.05 eV in VASP at the same structures (root mean square), by 0.2 in a cell four times as large, and by 0.2 with 60% more starts, which moved a mean of six sites by 0.1. Most hardly moved, and a few by 1 eV or more. Those starts moved HSE06's vertical levels by 0.4 eV, and formation energies in both HSE06 and r²SCAN by 0.2, apart from two sites in Si₃N₄. Where we compared them, HSE06's gaps of such cells lay from about 1.5 eV under measured ones (SiO₂ and AlN) to about 1 over (Nb₂O₅), so whether a level near an edge is in a real film's gap isn't settled.", "check_against_measurements": "In HSE06, eleven vertical levels in amorphous oxides were 0.9 eV from measured absorption, photoemission and detrapping energies (root mean square), which misses our bar of 0.6, though an absorption also has the attraction that these leave out. The error in a change was 1.2 eV, against 2.1 for predicting none. HSE06's thermodynamic levels in two silicate glasses failed against redox potentials in melts: under 80% of pairs were in order, and changes were worse than predicting none. A melt compensates each charge and these cells don't, and the errors follow the defect's charge, by about 1 eV for each unit.", "definitions": "A level is the Fermi level at which two relaxed charges are equal in energy, whatever barrier lies between them. A vertical level keeps the atoms of its first charge, and has no attraction between electron and hole. Each method's edges are its own highest filled and lowest empty levels of the same cell with nothing added. They can be tail states, and they and the film's own traps can lie on the miscoordinated atoms that a fast quench leaves. U is the level at which a charge gains an electron less that at which it loses one. It is given only at sites where every carrier is on or beside the defect, so its mean needn't be the difference of the mean levels. A carrier counts as spread if under about half of it lies in a sphere of 15 atoms' volume. So small a cell can't hold a shallow, hydrogen-like state. A state with no unpaired electron is spin-restricted. Each method has its own state of each charge, which is the lowest that it found, except that one with a spread carrier has to be 0.7 eV lower to count, and one with a carrier trapped elsewhere 0.5 eV. Charges that weren't tried can be lower, as the film itself can trap further carriers. A bond is any contact within 0.45 Å of the covalent radii's sum that no third atom bridges at over 80°. Formation energies have the Fermi level at the method's own valence edge, and exchange atoms with grey Sn. They leave out what the glass itself gained, where undoing the defect shows a gain. An atom's spin or share is that in its Voronoi cell.", "charges_tried": ["−2", "−3", "−4"], "site": "1 of 6", "place_angstrom": [9.67, 4.19, 1.18], "bonds_of_the_Sn_that_was_there_in_r2scan": "O at 1.94, O at 2.04, O at 2.08, O at 2.08, O at 2.19, O at 2.22 Å", "the_host_cells_atoms_by_number_of_bonds_in_r2scan": {"O": {"2": 5, "3": 62, "4": 3}, "Sn": {"5": 4, "6": 29, "7": 2}}, "structure_before_relaxing_made_from_the_r2scan_host": {"lattice_angstrom": [[10.602, -0.053, 0.239], [-0.054, 11.12, -0.264], [0.242, -0.263, 10.924]], "positions_angstrom": {"O1": [1.65, 2.74, 5.68], "O2": [2.66, 5.49, 4.96], "O3": [7.41, 0.37, 5.89], "O4": [7.92, 1.94, 10.71], "O5": [7.89, 7.02, 9.37], "O6": [4.14, 10.23, 9.63], "O7": [2.91, 3.25, 3.35], "O8": [1.44, 6.96, 2.18], "O9": [3.65, 5.37, 1.95], "O10": [7.03, 9.07, 6.51], "O11": [3.47, 8.07, 3.47], "O12": [10.65, 2.33, 10.8], "O13": [3.92, 4.09, 7.29], "O14": [6.04, 5.16, 8.95], "O15": [4.78, 7.56, 8.81], "O16": [5.11, 10.48, 3.61], "O17": [9.92, 7.52, 5.98], "O18": [1.2, 3.6, 8.35], "O19": [5.1, 0.08, 7.73], "O20": [2.6, 2.43, 0.7], "O21": [1.76, 8.04, 5.67], "O22": [6.8, 9.24, 9.36], "O23": [4.66, 9.25, 1.39], "O24": [6.0, 4.23, 0.2], "O25": [6.29, 0.24, 0.86], "O26": [1.23, 9.69, 3.37], "O27": [10.28, 8.67, 0.26], "O28": [3.11, 0.75, 3.04], "O29": [4.24, 9.07, 6.22], "O30": [2.21, -0.26, 6.39], "O31": [0.73, 4.78, 10.64], "O32": [10.18, 0.69, 7.74], "O33": [8.98, 3.09, 8.54], "O34": [6.59, 1.6, 3.68], "O35": [6.72, 6.08, 1.84], "O36": [3.02, 1.63, 8.25], "O37": [5.17, 6.5, 6.67], "O38": [0.28, 1.32, 3.95], "O39": [4.67, 1.36, 5.63], "O40": [7.97, 6.03, 4.22], "O41": [9.54, 6.23, 1.57], "O42": [0.48, 0.4, 1.63], "O43": [7.64, 8.59, 0.93], "O44": [5.81, 3.66, 4.88], "O45": [5.17, 2.55, 1.91], "O46": [4.93, 7.05, 0.31], "O47": [6.6, 2.84, 7.31], "O48": [5.47, 1.95, 9.53], "O49": [8.61, 4.67, 10.46], "O50": [2.73, 6.84, 10.25], "O51": [7.82, 0.35, 8.64], "O52": [9.52, 8.58, 3.3], "O53": [3.47, 4.07, 9.98], "O54": [8.45, 3.22, 2.33], "O55": [2.49, 6.27, 7.48], "O56": [9.6, 10.63, 10.35], "O57": [7.67, 5.95, 6.82], "O58": [8.22, 11.07, 2.39], "O59": [10.66, 5.15, 7.08], "O60": [10.64, 6.65, 9.26], "O61": [1.75, 9.07, 8.59], "O62": [0.66, 3.79, 2.19], "O63": [6.53, 8.31, 3.24], "O64": [2.26, 9.52, 0.71], "O65": [1.62, 0.42, 9.66], "O66": [8.85, 3.56, 5.44], "O67": [9.93, 10.46, 5.32], "O68": [9.52, 8.97, 8.14], "O69": [0.2, 5.81, 4.02], "O70": [4.99, 6.31, 4.19], "Sn71": [1.95, 5.13, 3.09], "Sn72": [6.92, 5.88, 10.75], "Sn73": [9.34, 5.52, 5.63], "Sn74": [7.15, 1.9, 1.73], "Sn75": [8.64, 10.34, 6.86], "Sn76": [3.64, 7.3, 5.5], "Sn77": [6.51, 9.97, 2.09], "Sn78": [0.96, 10.14, 10.61], "Sn79": [3.13, 9.88, 2.65], "Sn80": [7.07, 3.28, 9.33], "Sn81": [10.19, 4.69, 9.04], "Sn82": [4.15, 3.81, 0.77], "Sn83": [4.93, 7.07, 2.36], "Sn84": [4.71, 2.22, 7.49], "Sn85": [6.59, 7.56, 7.84], "Sn86": [0.79, 0.98, 5.91], "Sn87": [2.92, 10.64, 7.94], "Sn88": [4.02, 8.39, 10.51], "Sn89": [3.98, 5.65, 8.75], "Sn90": [5.54, 10.44, 5.61], "Sn91": [6.33, 5.49, 5.34], "Sn92": [4.56, 2.13, 3.8], "Sn93": [0.55, 7.86, 4.03], "Sn94": [8.71, 8.8, 10.06], "Sn95": [9.99, 10.62, 3.24], "Sn96": [6.08, -0.03, 9.67], "Sn97": [1.54, 1.96, 2.46], "Sn98": [2.0, 2.49, 9.81], "Sn99": [9.46, 1.25, 9.55], "Sn100": [8.16, 7.27, 2.6], "Sn101": [7.34, 2.36, 5.42], "Sn102": [0.69, 6.99, 0.25], "Sn103": [2.0, 4.42, 6.6], "Sn104": [0.64, 7.77, 7.4]}}, "gap_in_hse06_ev": 2.41, "gap_in_r2scan_ev": 1.31, "levels": [{"charges": "−2/−3", "above_valence_edge_in_hse06_ev": 2.64, "below_conduction_edge_in_hse06_ev": -0.23, "above_valence_edge_in_r2scan_ev": 1.56, "notes_on_hse06": ["Here it lies above the conduction edge, so charge −3 is at best metastable."]}, {"charges": "−3/−4", "above_valence_edge_in_hse06_ev": 2.13, "below_conduction_edge_in_hse06_ev": 0.28, "above_valence_edge_in_r2scan_ev": 1.53}, {"charges": "−2/−4", "above_valence_edge_in_hse06_ev": 2.38, "below_conduction_edge_in_hse06_ev": 0.03, "above_valence_edge_in_r2scan_ev": 1.55}], "vertical_levels": [{"from_charge": "−3", "to_charge": "−4", "above_valence_edge_in_hse06_ev": 3.6, "below_conduction_edge_in_hse06_ev": -1.18, "notes_on_hse06": ["Here it lies within the conduction band."]}, {"from_charge": "−4", "to_charge": "−3", "above_valence_edge_in_hse06_ev": 1.02, "below_conduction_edge_in_hse06_ev": 1.4}], "u_by_charge_in_hse06_ev": {"−3": -0.51}, "states_in_hse06": [{"charge": "−2", "unpaired_electrons": 0, "carriers": "on or beside the defect", "lowest_of_the_charges_tried_at_fermi_levels": "below 2.38 eV", "formation_energy_in_r2scan_ev": 10.74, "correction_included_in_hse06_ev": 1.07, "new_bonds_between_anions": ["O31–O62 at 1.46 Å"], "other_minima": [{"uncorrected_energy_over_this_in_hse06_ev": 0.06, "unpaired_electrons": 0}], "unpaired_electrons_tried_in_either_method": [0, 2], "starts": {"HSE06": 2, "r²SCAN": 22}, "largest_force_ev_per_angstrom": 0.027, "relaxed_positions_of_atoms_that_moved_over_0.15_angstrom": {"O1": [1.5, 2.72, 5.85], "O2": [2.8, 5.42, 4.99], "O3": [7.38, 0.64, 5.77], "O4": [7.93, 2.08, 10.58], "O5": [7.73, 7.14, 9.35], "O7": [2.67, 3.22, 3.41], "O9": [3.78, 5.37, 2.15], "O10": [7.23, 9.24, 6.42], "O11": [3.65, 7.9, 3.48], "O12": [10.62, 2.57, 10.42], "O13": [3.72, 4.05, 7.26], "O14": [5.86, 5.15, 9.19], "O16": [4.92, 10.24, 3.86], "O17": [10.14, 7.56, 6.09], "O18": [1.31, 3.91, 8.47], "O21": [2.0, 8.01, 5.69], "O22": [6.8, 9.32, 9.18], "O23": [4.69, 9.61, 1.37], "O24": [5.99, 4.1, 0.35], "O25": [6.4, 0.4, 0.7], "O26": [1.38, 9.7, 3.52], "O27": [10.32, 8.63, 0.1], "O29": [4.82, 8.7, 6.38], "O30": [2.28, -0.34, 6.52], "O31": [1.5, 4.45, 11.57], "O32": [10.31, 0.63, 7.78], "O33": [8.88, 2.95, 8.31], "O34": [6.17, 1.11, 3.25], "O35": [6.89, 6.08, 1.79], "O37": [5.03, 6.2, 6.91], "O39": [4.47, 1.32, 5.64], "O40": [8.2, 6.34, 4.11], "O41": [9.47, 6.39, 1.2], "O43": [7.69, 8.85, 0.92], "O44": [5.75, 3.38, 4.54], "O45": [4.85, 2.59, 1.9], "O46": [4.99, 7.2, 0.56], "O47": [6.3, 3.37, 7.23], "O48": [5.55, 1.97, 9.33], "O49": [8.35, 4.72, 10.04], "O52": [9.76, 8.57, 3.27], "O54": [8.17, 2.8, 2.72], "O57": [7.56, 6.21, 6.76], "O58": [8.26, 10.98, 2.81], "O59": [10.45, 5.02, 7.04], "O60": [10.73, 6.36, 9.39], "O62": [0.72, 4.1, 1.86], "O63": [6.62, 8.4, 3.1], "O66": [8.15, 3.94, 5.4], "O69": [0.35, 5.75, 4.22], "O70": [5.36, 6.19, 4.46], "Sn73": [9.24, 5.72, 5.6], "Sn74": [6.79, 2.31, 1.42], "Sn75": [8.78, 10.38, 6.91], "Sn76": [3.83, 7.18, 5.5], "Sn77": [6.53, 10.21, 2.12], "Sn80": [7.04, 3.38, 9.2], "Sn81": [10.04, 4.47, 9.0], "Sn82": [4.03, 3.96, 0.77], "Sn83": [5.22, 6.94, 2.6], "Sn85": [6.4, 7.75, 7.71], "Sn87": [2.89, 10.71, 8.11], "Sn91": [6.29, 4.92, 5.79], "Sn92": [4.37, 2.04, 3.78], "Sn93": [0.71, 7.84, 4.12], "Sn100": [8.34, 7.39, 2.46], "Sn101": [7.49, 2.21, 4.48], "Sn102": [0.66, 6.85, 0.31], "Sn103": [1.86, 4.48, 6.57], "Sn104": [0.76, 7.69, 7.54]}}, {"charge": "−3", "unpaired_electrons": 1, "carriers": "on or beside the defect", "formation_energy_in_r2scan_ev": 12.3, "correction_included_in_hse06_ev": 1.96, "atoms_with_most_spin": [{"atom": "O31", "spin": 0.88, "from_where_the_vacancy_was_made_angstrom": 2.1, "bonds": "Sn at 2.07, Sn at 2.23 Å"}], "other_minima": [{"uncorrected_energy_over_this_in_hse06_ev": 0.2, "unpaired_electrons": 1}, {"uncorrected_energy_over_this_in_hse06_ev": 0.42, "unpaired_electrons": 1, "carriers": "some trapped elsewhere in the film"}], "unpaired_electrons_tried_in_either_method": [1], "starts": {"HSE06": 3, "r²SCAN": 16}, "largest_force_ev_per_angstrom": 0.025, "relaxed_positions_of_atoms_that_moved_over_0.15_angstrom": {"O1": [1.57, 2.69, 5.81], "O3": [7.42, 0.63, 5.77], "O4": [7.94, 2.11, 10.58], "O5": [7.7, 7.17, 9.32], "O7": [2.84, 3.18, 3.47], "O9": [3.71, 5.35, 2.09], "O10": [7.2, 9.26, 6.39], "O11": [3.61, 7.9, 3.46], "O12": [10.7, 2.3, 10.6], "O13": [3.73, 4.05, 7.28], "O14": [5.84, 5.16, 9.21], "O16": [4.91, 10.24, 3.85], "O17": [10.11, 7.59, 6.05], "O18": [1.22, 3.76, 8.4], "O21": [1.99, 8.01, 5.67], "O22": [6.81, 9.36, 9.13], "O23": [4.67, 9.64, 1.35], "O24": [6.01, 4.11, 0.35], "O25": [6.44, 0.39, 0.69], "O26": [1.37, 9.66, 3.5], "O27": [10.31, 8.73, 0.1], "O29": [4.79, 8.7, 6.35], "O30": [2.32, -0.32, 6.5], "O34": [6.22, 1.09, 3.27], "O37": [5.03, 6.19, 6.89], "O40": [8.13, 6.3, 4.13], "O41": [9.41, 6.5, 1.16], "O43": [7.64, 8.84, 0.87], "O44": [5.8, 3.37, 4.54], "O45": [4.9, 2.52, 1.87], "O46": [4.96, 7.21, 0.54], "O47": [6.33, 3.39, 7.24], "O48": [5.56, 2.0, 9.34], "O49": [8.35, 4.79, 10.07], "O52": [9.74, 8.55, 3.27], "O54": [8.2, 2.79, 2.73], "O57": [7.55, 6.22, 6.76], "O58": [8.26, 10.92, 2.8], "O59": [10.46, 5.03, 7.03], "O63": [6.57, 8.38, 3.08], "O65": [1.77, 0.37, 9.79], "O66": [8.18, 3.93, 5.43], "O69": [0.31, 5.8, 4.19], "O70": [5.31, 6.17, 4.43], "Sn73": [9.25, 5.74, 5.61], "Sn74": [6.84, 2.3, 1.42], "Sn76": [3.8, 7.15, 5.49], "Sn77": [6.53, 10.19, 2.09], "Sn80": [7.07, 3.42, 9.21], "Sn83": [5.15, 6.91, 2.57], "Sn85": [6.39, 7.77, 7.69], "Sn86": [0.91, 0.89, 5.94], "Sn87": [2.93, 10.69, 8.09], "Sn91": [6.31, 4.93, 5.76], "Sn92": [4.42, 1.99, 3.77], "Sn93": [0.7, 7.81, 4.08], "Sn100": [8.28, 7.37, 2.5], "Sn101": [7.53, 2.22, 4.5], "Sn103": [1.85, 4.45, 6.57]}}, {"charge": "−4", "unpaired_electrons": 0, "lowest_of_the_charges_tried_at_fermi_levels": "above 2.38 eV", "formation_energy_in_r2scan_ev": 13.83, "correction_included_in_hse06_ev": 3.03, "unpaired_electrons_tried_in_either_method": [0], "starts": {"HSE06": 2, "r²SCAN": 9}, "largest_force_ev_per_angstrom": 0.025, "relaxed_positions_of_atoms_that_moved_over_0.15_angstrom": {"O3": [7.42, 0.65, 5.78], "O4": [7.94, 2.11, 10.59], "O5": [7.67, 7.18, 9.31], "O10": [7.19, 9.29, 6.39], "O11": [3.59, 7.89, 3.44], "O12": [10.68, 2.2, 10.71], "O13": [3.7, 4.05, 7.3], "O14": [5.82, 5.16, 9.22], "O16": [4.87, 10.24, 3.88], "O17": [10.11, 7.6, 6.03], "O18": [1.08, 3.52, 8.23], "O20": [2.5, 2.55, 0.71], "O21": [1.99, 7.99, 5.66], "O22": [6.83, 9.36, 9.12], "O23": [4.68, 9.65, 1.37], "O24": [6.01, 4.11, 0.37], "O25": [6.45, 0.4, 0.7], "O26": [1.37, 9.65, 3.52], "O27": [10.35, 8.67, 0.08], "O29": [4.8, 8.69, 6.34], "O30": [2.33, -0.28, 6.54], "O31": [0.81, 4.73, 10.44], "O34": [6.2, 1.08, 3.29], "O36": [3.04, 1.68, 8.45], "O37": [4.99, 6.19, 6.89], "O40": [8.15, 6.32, 4.11], "O41": [9.35, 6.52, 1.11], "O43": [7.65, 8.85, 0.87], "O44": [5.78, 3.38, 4.52], "O45": [4.89, 2.47, 1.85], "O46": [4.97, 7.24, 0.54], "O47": [6.3, 3.39, 7.24], "O48": [5.58, 2.0, 9.35], "O49": [8.33, 4.8, 10.04], "O51": [7.84, 0.47, 8.55], "O52": [9.74, 8.55, 3.26], "O54": [8.18, 2.79, 2.74], "O55": [2.28, 6.21, 7.55], "O57": [7.52, 6.25, 6.74], "O58": [8.26, 10.92, 2.82], "O59": [10.45, 5.01, 7.0], "O60": [10.51, 6.65, 9.15], "O61": [1.89, 9.02, 8.53], "O63": [6.56, 8.39, 3.08], "O65": [1.73, 0.35, 9.83], "O66": [8.15, 3.95, 5.43], "O67": [10.05, 10.42, 5.4], "O69": [0.31, 5.81, 4.19], "O70": [5.32, 6.18, 4.43], "Sn73": [9.23, 5.75, 5.6], "Sn74": [6.84, 2.31, 1.42], "Sn76": [3.8, 7.15, 5.47], "Sn77": [6.53, 10.2, 2.08], "Sn80": [7.08, 3.42, 9.2], "Sn83": [5.14, 6.92, 2.56], "Sn85": [6.38, 7.79, 7.68], "Sn87": [2.9, 10.73, 8.15], "Sn91": [6.28, 4.93, 5.78], "Sn92": [4.41, 1.99, 3.78], "Sn93": [0.7, 7.8, 4.05], "Sn95": [10.08, 10.56, 3.35], "Sn98": [1.88, 2.72, 9.87], "Sn100": [8.28, 7.39, 2.47], "Sn101": [7.5, 2.22, 4.51], "Sn102": [0.59, 6.85, 0.2], "Sn103": [1.83, 4.42, 6.56]}}]}